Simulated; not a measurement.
{"formula": "In8Bi3", "space_group": "C2/m", "property": "electric field gradients and quadrupole couplings", "method": {"name": "r²SCAN+rVV10", "program": "dft", "known_error": "In our tests on 74 crystals, 83 quadrupole couplings of various elements lay typically 10% from the measured ones, and within 25% four times in five, though small ones can be far off."}, "notes": ["Spin–orbit coupling is left out, which can move the gradients at and beside In and Bi. In our tests it moved some heavy elements' by next to nothing, and Bi's in Bi₂Se₃ by over half."], "caution": "Some of these results are doubtful; see the notes after them.", "structure": {"cell": {"a": 10.118, "b": 5.051, "c": 12.964, "beta": 112.43}, "sites": [["In", "4i", 0.1829, 0, 0.2747], ["In", "4i", 0.2743, 0, 0.9165], ["In", "4i", 0.3613, 0, 0.5448], ["In", "4i", 0.4588, 0, 0.1849], ["Bi", "2a", 0, 0, 0], ["Bi", "4i", 0.0953, 0, 0.6504]], "relaxed_in": "r²SCAN+rVV10", "starting_structure": "a calculated one from the Alexandria database"}, "values": {"sites": null}, "ground_state": {"method": "r²SCAN+rVV10", "program": "dft", "energy_above_hull_meV_per_atom": 60, "magnetic_order": "none"}, "notes_on_the_results": {"notes": ["The gradients are for atoms at rest. Vzz is the tensor's principal value of largest size, in 10²¹ V/m², and η its asymmetry. C_Q is the size of eQVzz/h, for ²⁰⁹Bi, which has spin 9/2 and Q = −422 mb (arXiv:2503.19488). A site's number counts its element's sites in the structure's order. None is given as a value, since a gradient at Bi didn't settle.", "The gradient at Bi1 didn't settle, since its Vzz of about −4.34 changes by 2.31 on a coarser mesh of k-points.", "The gradient at Bi2 didn't settle, since its Vzz of about +3.19 changes by 2.15 on a coarser mesh of k-points.", "Vzz at other sites: In1 −2.05, In2 −4.54, In3 −4.17, In4 −3.94.", "At another element's site that isn't called unsure, a coarser mesh of k-points may change the gradient by up to a quarter, or by 0.04 × 10²¹ V/m² where it is small."]}, "run_times": {"this_property": ["r²SCAN+rVV10 single point with electric field gradients, 2 runs (11 atoms, 800 eV cutoff): 45 s (288 k-points) and 83 s (735 k-points) on 16 vCPUs (AMD EPYC)."]}}